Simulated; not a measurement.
{"material": "R3m NiS(11-20) on P4₂/mnm CrO₂(100)", "family": "joints between two conductors", "design": {"substrate": "CrO2", "film": "NiS", "fit": 1}, "method": "One abrupt interface between two stoichiometric slabs in vacuum, at 0 K, with the film strained to the substrate. Indices are on the axes of each space group's standard setting. Each crystal was relaxed beforehand in r²SCAN+rVV10 in VASP. The learned potential PET-MAD ranked its faces and endings, and with D3 chose the arrangement, and but for magnetic metals and some other magnets set the film's thinning and inner displacements and each slab's far face, which DFT holds as they are. r²SCAN+rVV10 in our DFT code (PAW, 480 eV, dipole correction) relaxed up to 6 Å on each side of the interface, and the same atoms of each slab alone, for up to three pairs of endings. The values are those of the pair with the highest work of separation less the cost of its two cuts, which is the potential's less what the bare slabs gain in DFT.", "check_against_measurements": {"summary": "The works were compared with published values for 30 pairs. The 6 pairs of solid elements, whose values rest on estimated surface energies, were 0.27 J/m² off (root mean square), but the 24 of a metal on a carbide, nitride or boride, mostly measured as liquid drops and then raised by 28% (the median by which the solid metals' calculated surface energies exceed their liquids' measured surface tensions), were 1.3 J/m² too high on average, and their differences hardly beat predicting none (1.15 against 1.26 J/m²). The work functions of 41 faces, nearly all of elements, were 0.31 eV off, and 0.11 eV too low on average. Works between other compounds, and the distance, are unchecked. About a fifth of the library was added after this comparison: most of its magnets, ordered alloys and semimetals, every crystal of over 24 atoms, and those with Pr, Nd or a noble gas.", "properties": {"work of separation": {"bar": "missed, with an error in a change of 1.18 J/m², against a bar of 0.45 and 1.44 for predicting no change", "least_change_taken_as_resolved": "1.45 J/m²"}, "contact potential": {"bar": "missed, with an error in a change of 0.41 eV, against a bar of 0.30 and 0.82 for predicting no change", "least_change_taken_as_resolved": "0.45 eV"}}}, "warnings": ["r²SCAN often makes a magnetic metal's moments too large, as it may CrO₂'s.", "Nothing tests how far the two crystals would react in time, or whether this interface could be grown. Other faces, endings or oxygen contents can give very different values."], "substrate": {"formula": "CrO2", "space_group": "P4_2/mnm", "lattice_lengths_A": [4.406, 4.406, 2.914], "face": "(100)", "cells_in_the_ending": 1, "outer_planes_before_relaxing": "O, Cr at 0.9 Å, O at 1.7 Å, O at 2.2 Å", "on_the_relaxed_bare_face": "each element's outermost atom lies at a depth of 0.0 Å for O and 0.9 Å for Cr", "bare_work_function_eV": 6.48}, "film": {"formula": "NiS", "space_group": "R3m", "lattice_lengths_A": [9.471, 9.471, 3.118], "face": "(11-20)", "cells_in_the_ending": 1, "outer_planes_before_relaxing": "S, Ni at 0.3 Å, NiS at 1.6 Å, Ni at 2.8 Å", "on_the_relaxed_bare_face": "each element's outermost atom lies at a depth of 0.0 Å for S and 0.5 Å for Ni", "note": "The lattice lengths are the unstrained crystal's, and the bare levels the strained film's.", "bare_work_function_eV": 5.37}, "fit": "3 cells of NiS(11-20) on 4 of CrO₂(100), with [1-102] along [001], in 51.4 Å² and 126 atoms; the film is strained by +2.6% and −2.1% in the plane and +0.1% along its normal", "values": {"work_of_separation_J_per_m2": 0.9, "shortest_distance_across_A": 1.58, "contact_potential_eV": -1.12}, "standard_errors": {}, "definitions": {"work_of_separation_J_per_m2": "The energy to part the interface into two relaxed slabs, with the film still strained.", "shortest_distance_across_A": "The shortest distance between an atom of the substrate and one of the film.", "contact_potential_eV": "The film's work function less the substrate's, on the bare faces that join."}, "search": ["the learned potential PET-MAD, with D3's dispersion, relaxed 48 placings of 3 pairs of endings, and has a work of separation of 0.48 J/m² for this one", "CrO₂ ends, before relaxing and in one cell of its face, in O, Cr at 0.9 Å, O at 1.7 Å, O at 2.2 Å", "NiS ends, before relaxing and in one cell of its face, in S, Ni at 0.3 Å, NiS at 1.6 Å, Ni at 2.8 Å", "the potential has no spin, and was given V in place of Cr", "in the search, magnetic CrO₂ kept its bulk's structure throughout"], "other_endings": ["in the same DFT with NiS ending in NiS, Ni at 1.2 Å, S at 1.6 Å, which ranks 0.08 J/m² behind: contact potential −1.13 eV and work of separation 0.86 J/m², with a bare work function of 5.35 eV for NiS and S–O nearest across (its joined cell's furthest atom, of Ni, moved 1.35 Å; less sure, for a rearranged joined cell and an unsettled relaxation)", "in the same DFT with NiS ending in Ni, S at 0.3 Å, S at 1.9 Å, Ni at 2.2 Å, which ranks 0.33 J/m² behind: contact potential −0.83 eV and work of separation 0.72 J/m², with a bare work function of 5.65 eV for NiS and S–O nearest across (its joined cell's furthest atom, of Ni, moved 0.80 Å; less sure, for a rearranged bare slab)"], "bonding": "shortest distance across 1.58 Å (S–O, the film's atom first); contacts within 1.17 times their covalent radii and 0.7 Å of both atoms' shortest: S–O 1.9 per nm² at 1.58 Å, Ni–O 3.9 per nm² at 1.95 Å, S–Cr 1.9 per nm² at 2.69 Å", "magnetism": ["bulk CrO₂ is ferromagnetic, with 2.3 µB on Cr and 2.0 µB for each formula unit, which came lowest from 7 collinear starts in VASP's r²SCAN before it was relaxed, by 91 meV for each magnetic atom; longer and non-collinear orders weren't tried, and the real crystal's may differ", "in our DFT code's spheres, which differ from VASP's, its magnetic atoms nearest the interface have 1.3 to 2.1 µB on Cr, against 1.6 µB on Cr at the bare face; inside the slab they have 1.8 to 1.9 µB on Cr", "with spins started as in the bulk, the joined cell has 48.4 µB, and its parts 48.0"], "moments_of_the_structures_atoms_bohr_magnetons": [-0.29, 1.94, -0.09, -0.1, 1.85, -0.12, -0.11, 1.85, -0.1, -0.1, 1.84, -0.1, -0.08, 1.88, -0.09, -0.03, 2.1, -0.12, -0.29, 1.94, -0.09, -0.1, 1.85, -0.12, -0.11, 1.85, -0.11, -0.1, 1.84, -0.1, -0.09, 1.94, -0.07, -0.07, 1.69, -0.11, -0.29, 1.94, -0.09, -0.1, 1.85, -0.12, -0.11, 1.86, -0.1, -0.09, 1.86, -0.11, -0.09, 1.92, -0.08, -0.08, 1.29, -0.07, -0.3, 1.94, -0.09, -0.1, 1.85, -0.12, -0.11, 1.87, -0.1, -0.1, 1.87, -0.11, -0.12, 2.0, -0.06, -0.05, 2.05, 0.0, -0.0, -0.01, 0.1, 0.0, -0.13, -0.0, -0.01, 0.02, -0.01, 0.0, 0.04, -0.01, 0.0, -0.01, 0.33, 0.0, -0.8, -0.02, -0.0, -0.01, 0.11, 0.0, -0.12, -0.0, -0.01, 0.01, -0.05, -0.0, 0.0, -0.01, 0.0, -0.06, -0.04, -0.01, -0.04, -0.03, -0.0, -0.01, 0.1, 0.0, -0.11, -0.0, -0.0, 0.03, -0.01, 0.0, 0.03, 0.0, -0.01, -0.23, -0.03, -0.02, -0.37, -0.0], "structure": {"cell_A": [[-5.828, 0.0, 0.0], [-2.914, -8.813, 0.0], [0.0, 0.0, 40.32]], "symbols": "O Cr O O Cr O O Cr O O Cr O O Cr O O Cr O O Cr O O Cr O O Cr O O Cr O O Cr O O Cr O O Cr O O Cr O O Cr O O Cr O O Cr O O Cr O O Cr O O Cr O O Cr O O Cr O O Cr O O Cr O S Ni Ni S Ni S S Ni Ni S Ni S S Ni Ni S Ni S S Ni Ni S Ni S S Ni Ni S Ni S S Ni Ni S Ni S S Ni Ni S Ni S S Ni Ni S Ni S S Ni Ni S Ni S", "substrate_atoms": 72, "positions_from_the_learned_potential_A": [[-5.83, -3.07, 6.68], [-4.37, -2.2, 7.54], [-5.83, -1.33, 8.41], [-4.37, -3.54, 8.88], [-5.83, -4.41, 9.75], [-4.37, -0.87, 10.62], [-5.83, -3.07, 11.08], [-4.37, -2.2, 11.95], [-5.83, -1.33, 12.82], [-4.37, -3.54, 13.28], [-5.83, -4.41, 14.15], [-4.37, -0.87, 15.02], [-5.83, -3.07, 15.49], [-4.37, -2.2, 16.36], [-5.83, -1.33, 17.23], [-4.37, -3.54, 17.69], [-5.83, -4.41, 18.56], [-4.37, -0.87, 19.43], [-2.91, -3.07, 6.68], [-1.46, -2.2, 7.54], [-2.91, -1.33, 8.41], [-1.46, -3.54, 8.88], [-2.91, -4.41, 9.75], [-1.46, -0.87, 10.62], [-2.91, -3.07, 11.08], [-1.46, -2.2, 11.95], [-2.91, -1.33, 12.82], [-1.46, -3.54, 13.28], [-2.91, -4.41, 14.15], [-1.46, -0.87, 15.02], [-2.91, -3.07, 15.49], [-1.46, -2.2, 16.36], [-2.91, -1.33, 17.23], [-1.46, -3.54, 17.69], [-2.91, -4.41, 18.56], [-1.46, -0.87, 19.43], [-5.83, -7.48, 6.68], [-4.37, -6.61, 7.54], [-5.83, -5.74, 8.41], [-4.37, -7.94, 8.88], [-2.91, 0.0, 9.75], [-4.37, -5.28, 10.62], [-5.83, -7.48, 11.08], [-4.37, -6.61, 11.95], [-5.83, -5.74, 12.82], [-4.37, -7.94, 13.28], [-2.91, 0.0, 14.15], [-4.37, -5.28, 15.02], [-5.83, -7.48, 15.49], [-4.37, -6.61, 16.36], [-5.83, -5.74, 17.23], [-4.37, -7.94, 17.69], [-2.91, 0.0, 18.56], [-4.37, -5.28, 19.43], [-2.91, -7.48, 6.68], [-7.29, -6.61, 7.54], [-2.91, -5.74, 8.41], [-7.29, -7.94, 8.88], [0.0, 0.0, 9.75], [-7.29, -5.28, 10.62], [-2.91, -7.48, 11.08], [-7.29, -6.61, 11.95], [-2.91, -5.74, 12.82], [-7.29, -7.94, 13.28], [0.0, 0.0, 14.15], [-7.29, -5.28, 15.02], [-2.91, -7.48, 15.49], [-7.29, -6.61, 16.36], [-2.91, -5.74, 17.23], [-7.29, -7.94, 17.69], [0.0, 0.0, 18.56], [-7.29, -5.28, 19.43], [-6.05, -2.57, 33.65], [-4.12, -1.56, 33.09], [-0.34, -0.93, 31.97], [-2.51, -0.45, 32.06], [-4.15, -1.66, 30.67], [-6.17, -2.49, 30.39], [-5.18, -8.37, 28.82], [-1.21, -1.67, 28.47], [-3.26, -0.92, 27.22], [-6.44, -3.46, 27.22], [-1.21, -1.66, 25.98], [-5.18, -8.39, 25.65], [-6.15, -2.46, 24.01], [-4.11, -1.64, 23.66], [-0.35, -0.93, 22.43], [-2.57, -0.61, 22.22], [-4.1, -1.86, 21.06], [-5.99, -2.89, 20.61], [-8.0, -8.45, 33.65], [-6.06, -7.44, 33.09], [-2.28, -6.81, 31.97], [-4.45, -6.33, 32.06], [-6.09, -7.54, 30.67], [-8.11, -8.37, 30.39], [-4.21, -5.44, 28.82], [-3.15, -7.54, 28.47], [-5.21, -6.8, 27.22], [-5.47, -0.52, 27.22], [-3.15, -7.54, 25.98], [-4.22, -5.42, 25.64], [-8.08, -8.43, 24.11], [-6.08, -7.67, 23.8], [-2.37, -6.74, 22.65], [-4.54, -6.45, 22.64], [-6.18, -7.53, 21.38], [-8.34, -8.17, 21.03], [-7.03, -5.51, 33.65], [-5.09, -4.5, 33.09], [-1.31, -3.87, 31.97], [-3.48, -3.39, 32.06], [-5.12, -4.6, 30.67], [-7.14, -5.43, 30.39], [-3.24, -2.5, 28.82], [-2.18, -4.6, 28.47], [-4.23, -3.86, 27.22], [-7.41, -6.39, 27.22], [-2.18, -4.6, 25.98], [-3.24, -2.49, 25.61], [-7.15, -5.36, 24.1], [-5.1, -4.58, 23.72], [-7.09, -3.84, 22.42], [-3.48, -3.45, 22.41], [-4.98, -4.76, 21.25], [-7.0, -5.61, 21.1]], "relaxed_positions_A": [[-5.83, -3.07, 6.68], [-4.37, -2.2, 7.54], [-5.83, -1.33, 8.41], [-4.37, -3.54, 8.88], [-5.83, -4.41, 9.75], [-4.37, -0.87, 10.62], [-5.83, -3.07, 11.08], [-4.37, -2.2, 11.95], [-5.83, -1.33, 12.82], [-4.37, -3.54, 13.28], [-5.83, -4.43, 14.13], [-4.38, -0.87, 14.99], [-5.84, -3.1, 15.5], [-4.4, -2.19, 16.26], [-5.85, -1.31, 17.21], [-4.37, -3.42, 17.7], [-5.8, -4.34, 18.49], [-4.21, -0.98, 19.38], [-2.91, -3.07, 6.68], [-1.46, -2.2, 7.54], [-2.91, -1.33, 8.41], [-1.46, -3.54, 8.88], [-2.91, -4.41, 9.75], [-1.46, -0.87, 10.62], [-2.91, -3.07, 11.08], [-1.46, -2.2, 11.95], [-2.91, -1.33, 12.82], [-1.46, -3.54, 13.28], [-2.91, -4.42, 14.14], [-1.45, -0.87, 14.99], [-2.92, -3.08, 15.48], [-1.45, -2.19, 16.28], [-2.9, -1.27, 17.11], [-1.54, -3.44, 17.84], [-2.99, -4.41, 18.42], [-1.57, -0.65, 19.47], [-5.83, -7.48, 6.68], [-4.37, -6.61, 7.54], [-5.83, -5.74, 8.41], [-4.37, -7.94, 8.88], [-2.91, 0.0, 9.75], [-4.37, -5.28, 10.62], [-5.83, -7.48, 11.08], [-4.37, -6.61, 11.95], [-5.83, -5.74, 12.82], [-4.37, -7.94, 13.28], [-2.91, 0.0, 14.13], [-4.37, -5.29, 15.01], [-5.83, -7.5, 15.53], [-4.38, -6.6, 16.34], [-5.82, -5.68, 17.26], [-4.37, -7.86, 17.79], [-2.89, -0.17, 18.41], [-4.33, -4.86, 19.64], [-2.91, -7.48, 6.68], [-7.29, -6.61, 7.54], [-2.91, -5.74, 8.41], [-7.29, -7.94, 8.88], [0.0, 0.0, 9.75], [-7.29, -5.28, 10.62], [-2.91, -7.48, 11.08], [-7.29, -6.61, 11.95], [-2.91, -5.74, 12.82], [-7.29, -7.94, 13.28], [-0.0, 0.01, 14.13], [-7.29, -5.29, 15.03], [-2.9, -7.5, 15.55], [-7.26, -6.62, 16.39], [-2.92, -5.71, 17.28], [-7.22, -7.84, 17.91], [0.01, -0.06, 18.55], [-7.34, -5.21, 19.58], [-6.06, -2.43, 33.79], [-4.13, -1.42, 33.24], [-0.35, -0.79, 32.12], [-2.52, -0.31, 32.2], [-4.15, -1.52, 30.81], [-6.18, -2.35, 30.54], [-5.19, -8.23, 28.96], [-1.21, -1.52, 28.61], [-3.27, -0.78, 27.37], [-6.45, -3.31, 27.37], [-1.22, -1.52, 26.12], [-5.19, -8.23, 25.78], [-6.14, -2.34, 24.21], [-4.13, -1.49, 23.81], [-0.38, -0.81, 22.62], [-2.56, -0.35, 22.55], [-4.19, -1.39, 21.28], [-6.16, -2.54, 20.96], [-8.0, -8.3, 33.79], [-6.07, -7.29, 33.24], [-2.29, -6.66, 32.12], [-4.46, -6.18, 32.2], [-6.1, -7.39, 30.81], [-8.12, -8.22, 30.54], [-4.22, -5.29, 28.96], [-3.16, -7.4, 28.61], [-5.21, -6.65, 27.37], [-5.48, -0.37, 27.37], [-3.16, -7.39, 26.12], [-4.23, -5.28, 25.77], [-8.1, -8.24, 24.25], [-6.1, -7.38, 23.96], [-2.38, -6.64, 22.71], [-4.53, -6.24, 22.66], [-6.15, -7.35, 21.54], [-8.23, -8.16, 21.1], [-7.03, -5.37, 33.79], [-5.1, -4.36, 33.24], [-1.32, -3.72, 32.12], [-3.49, -3.25, 32.2], [-5.12, -4.46, 30.81], [-7.15, -5.28, 30.54], [-3.25, -2.35, 28.96], [-2.19, -4.46, 28.61], [-4.24, -3.71, 27.37], [-7.42, -6.25, 27.37], [-2.19, -4.46, 26.12], [-3.25, -2.35, 25.75], [-7.17, -5.26, 24.22], [-5.12, -4.44, 23.87], [-7.13, -3.71, 22.59], [-3.48, -3.22, 22.49], [-5.04, -4.44, 21.4], [-7.02, -5.43, 21.11]], "largest_force_eV_per_A": 0.061}, "run_times": ["structure search with the learned potential PET-MAD and D3 (126 atoms): 206 s on 16 vCPUs (Intel Xeon).", "r²SCAN+rVV10 relaxation of a slab in our DFT code, 9 runs (54 to 126 atoms): 38 to 4,594 s each on 16 vCPUs (AMD EPYC, Intel Xeon).", "r²SCAN+rVV10 single point of a slab in our DFT code, 2 runs (126 atoms): 631 to 826 s each on 60 vCPUs (Intel Xeon).", "r²SCAN+rVV10 single point of a slab in our DFT code, 4 runs (54 to 72 atoms): 82 to 162 s each on 16 vCPUs (AMD EPYC, Intel Xeon).", "r²SCAN+rVV10 relaxation of a slab in our DFT code, 2 runs (126 atoms): 9,499 to 18,637 s each on 16 vCPUs (Intel Xeon).", "r²SCAN+rVV10 single point of a slab in our DFT code (126 atoms): 10,954 s on 60 vCPUs (AMD EPYC)."]}